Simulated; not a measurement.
{"formula": "SrCa4O5", "space_group": "C2/m", "property": "Seebeck coefficient against doping and temperature", "of": {"carriers": "holes"}, "method": {"name": "Boltzmann equation at a constant relaxation time, on r²SCAN's bands with spin–orbit coupling", "program": "The DFT code and BoltzTraP2 26.3.1"}, "notes": ["BoltzTraP2 interpolated the bands from 508 k-points that symmetry leaves distinct, and misses further points near the edges by about 3 meV.", "Each mass is that of one parabolic band with as many holes and the same conductivity or Seebeck coefficient.", "The values without an axis are for grains of all orientations side by side. In so low a symmetry the axes are the conductivity's principal ones, which are found anew at each doping and temperature.", "While one sign of carrier conducts, the coefficient depends on how the relaxation time changes with energy, and not on its length. The second set of values has scattering in proportion to the density of states, which in doped crystals missed measurements by more, nearly always falling short, and sometimes had the wrong sign.", "Doping only moves the Fermi level in the static crystal's bands, which is crude at 10²¹ per cm³. Phonon drag and polarons are left out, and whether the crystal can be so doped or so heated isn't calculated.", "The remaining notes are on the crystal's structure and ground state.", "The gap in r²SCAN is typically 20 to 30% too narrow, by our tests."], "caution": "Some of these results are doubtful; see the notes after them.", "values": {"net_doping_per_cm3": [1e+18, 1e+19, 1e+20, 1e+21], "seebeck_coefficient_microvolt_per_K": {"300 K": [653, 456, 267, 110], "600 K": [761, 563, 366, 183], "900 K": [820, 622, 425, 234]}, "seebeck_coefficient_with_scattering_by_density_of_states_microvolt_per_K": {"300 K": [565, 369, 188, 65], "600 K": [680, 482, 287, 113], "900 K": [740, 542, 345, 157]}, "seebeck_coefficient_by_axis_microvolt_per_K": {"best conducting": {"300 K": [651, 454, 265, 110], "600 K": [762, 563, 367, 185], "900 K": [827, 629, 431, 241]}, "second": {"300 K": [656, 458, 269, 111], "600 K": [766, 567, 371, 188], "900 K": [820, 622, 425, 234]}, "third": {"300 K": [654, 456, 267, 109], "600 K": [755, 557, 360, 175], "900 K": [813, 615, 417, 226]}}, "conductivity_over_relaxation_time_1e18_per_ohm_m_s": {"300 K": [0.017, 0.17, 1.7, 17], "600 K": [0.016, 0.16, 1.6, 15], "900 K": [0.013, 0.13, 1.3, 13]}, "conductivity_over_relaxation_time_by_axis_1e18_per_ohm_m_s": {"best conducting": {"300 K": [0.017, 0.17, 1.7, 17], "600 K": [0.016, 0.16, 1.6, 15], "900 K": [0.014, 0.14, 1.4, 13]}, "second": {"300 K": [0.017, 0.17, 1.7, 17], "600 K": [0.016, 0.16, 1.6, 15], "900 K": [0.014, 0.14, 1.4, 13]}, "third": {"300 K": [0.017, 0.17, 1.7, 17], "600 K": [0.015, 0.15, 1.5, 14], "900 K": [0.012, 0.12, 1.2, 12]}}, "fermi_level_below_the_valence_band_top_eV": {"300 K": [-0.12, -0.06, 0.0, 0.1], "600 K": [-0.31, -0.19, -0.07, 0.07], "900 K": [-0.54, -0.36, -0.18, 0.02]}, "conductivity_mass_in_electron_masses": {"300 K": [1.7, 1.7, 1.7, 1.7], "600 K": [1.8, 1.8, 1.8, 1.9], "900 K": [2.1, 2.1, 2.1, 2.2]}, "seebeck_mass_in_electron_masses": {"300 K": [3.5, 3.5, 3.6, 4.0], "600 K": [4.0, 4.0, 4.0, 4.1], "900 K": [4.2, 4.2, 4.2, 4.3]}, "highest_power_factor_over_relaxation_time_1e10_W_per_m_K2_s": {"300 K": 20, "600 K": 50, "900 K": 69}, "doping_at_that_power_factor_per_cm3": {"300 K": 9e+20, "600 K": 1e+21, "900 K": 1e+21}, "seebeck_coefficient_at_that_power_factor_microvolt_per_K": {"300 K": 119, "600 K": 183, "900 K": 234}, "gap_of_these_bands_eV": 4.07}, "structure": {"cell": {"a": 11.429, "b": 3.44, "c": 8.452, "beta": 119.49}, "sites": [["Sr", "2a", 0, 0, 0], ["Ca", "4i", 0.1979, 0, 0.7962], ["Ca", "4i", 0.399, 0, 0.5952], ["O", "2c", 0, 0, 0.5], ["O", "4i", 0.2039, 0, 0.3082], ["O", "4i", 0.3951, 0, 0.1074]], "relaxed_in": "r²SCAN", "starting_structure": "a calculated one from the Alexandria database"}, "ground_state": {"method": "r²SCAN", "program": "dft", "energy_above_hull_meV_per_atom": 20, "magnetic_order": "none"}, "notes_on_the_results": {"notes": ["The bands have a gap of 4.07 eV, against a gap of 4.08 eV without spin–orbit coupling.", "Within 0.3 eV of their top, the valence bands have maxima at Γ (one valley, shared by 2 bands) and at Γ (one valley, 0.05 eV lower).", "The highest power factor is sought among the dopings of 10¹⁷ to 10²¹ per cm³ that give the coefficient the carriers' own sign, and leave the Fermi level within 0.5 eV of the gap. At 600 and 900 K it is still rising at one of those limits."], "on_the_method": {"known_error": "In our only tests with gaps over 1 eV in r²SCAN, on three oxides and TiCoSb, whose gaps reach 2.2 eV, it fell short of all 14 measured coefficients, typically by a third."}}, "run_times": {"this_property": ["r²SCAN+SOC single point with band energies, 3 runs (10 atoms, 81 k-points): from 19 s (bands at 85 k-points) to 60 s (bands at 268 k-points) on 16 vCPUs (AMD EPYC), summing to 1.7 min.", "BoltzTraP2, band interpolation and Boltzmann transport (10 atoms, 13 bands, 508 irreducible k-points): 8 s on 4 vCPUs (AMD EPYC).", "BoltzTraP2, band interpolation and search for valleys (10 atoms, 13 bands, 508 irreducible k-points): 5 s on 4 vCPUs (AMD EPYC).", "Together these used 29 vCPU-minutes."]}}